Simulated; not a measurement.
{"formula": "CdCr2S4", "space_group": "Fd-3m", "property": "relaxed structure and ground state", "method": {"name": "PBE", "program": "VASP 6.6.1", "in_general": "The crystal is relaxed with density functional theory in VASP, a plane-wave PAW code, using PBE, a GGA functional, with spin. DFT starts from a learned potential's guess (PET-MAD or PET-OMat) where that lies near the starting structure, and from the starting structure too where the guess goes far. A few collinear magnetic orders are tried wherever a moment survives, and the relaxation keeps the starting symmetry unless such an order lowers it. All this is at 0 K, for perfectly ordered crystals, without zero-point energy, spin–orbit coupling, a Hubbard U or long-range dispersion forces. VASP gives the energies, forces and stresses, and our own optimiser moves the atoms and the cell, with the stress corrected for the finite cutoff."}, "structure": {"origin_choice": 2, "cell": {"a": 10.314}, "sites": [["Cd", "8a", 0.125, 0.125, 0.125], ["Cr", "16d", 0.5, 0.5, 0.5], ["S", "32e", 0.266, 0.266, 0.266]], "relaxed_in": "PBE", "starting_structure": "a measured one from the Crystallography Open Database", "before_relaxation": {"space_group": "Fd-3m", "origin_choice": 2, "cell": {"a": 10.217}, "sites": [["Cd", "8a", 0.125, 0.125, 0.125], ["Cr", "16d", 0.5, 0.5, 0.5], ["S", "32e", 0.2643, 0.2643, 0.2643]]}}, "values": {"volume_Å3_per_atom": 19.6, "density_g_per_cm3": 4.17, "formation_energy_eV_per_atom": -0.714, "band_gap_eV": 0.51, "least_direct_gap_eV": 0.86, "magnetic_order": "ferromagnetic", "net_spin_moment_μB_per_formula_unit": 6.0, "largest_atomic_spin_moment_μB": 2.72}, "measured": ["Measured at an unlisted temperature: a = 10.217 Å (Physik (Berlin) 180, 244, 1992; COD 1541138). The relaxed volume is 2.9% larger. In the measured cell, the relaxed fractional coordinates put every atom within 0.03 Å of its measured place."], "notes_on_the_results": {"notes": ["Relaxed CdCr₂S₄: space group Fd-3m, 14 atoms in the primitive cell, 19.60 Å³ per atom, 4.17 g/cm³", "Neighbours: Cd has 4 S at 2.52 Å [CdS₄ tetrahedron]. Cr has 6 S at 2.42 Å [CrS₆ octahedron, angles 82 to 98°]. S has 3 Cr at 2.42 Å and 1 Cd at 2.52 Å. The shortest Cr–Cr distance is 3.65 Å.", "Formation energy: −0.714 eV per atom, from hcp Cd (space group P6_3/mmc), antiferromagnetic bcc Cr (space group Im-3m) and orthorhombic S₈ (space group Fddd).", "Magnetism: ferromagnetic, with a net moment of 6.00 μB per formula unit (μ₀M = 0.510 T). The moments within atomic spheres, whose radii are about 0.4 of each atom's shortest bond and so grow with it, are Cr 2.72, S −0.06 μB.", "This is the lowest state found from six collinear starts. On the structure relaxed from parallel spins, rougher runs with fewer k-points give the states these energies in meV per Cr, by the share of Cr–Cr pairs that are opposed: parallel, 0; 1/4 at 3.65 Å and half at 6.32 Å, +8.2; 1/3 at 3.65 Å and 2/3 at 6.32 Å, +10.1; 2/3 at 3.65 Å and 1/3 at 6.32 Å, +34. With each relaxed and with the full k-points, the best other state lies 6.7 meV per Cr higher. The gap depends on that small lead: on the k-points of the final runs in PBE, the opposed order at +6.7 meV per Cr has a gap about 0.6 eV wider than this one's. The list leaves out further states, from +45 up.", "Band gap (PBE): 0.51 eV, from the top of the valence bands at a point near k = (0.6, 0.6, 0) in the majority spin to the bottom of the conduction bands at Γ in the other. The least direct gap within one spin is 0.86 eV, at Γ. Here k is in the reciprocal axes of the conventional cell."]}, "run_times": {"this_calculation": ["VASP, PBE single point, 6 runs (14 atoms): from 15 s (3×3×3 k-mesh, light settings) to 3.8 min (3×3×3 k-mesh, spin-polarised, light settings) on 16 vCPUs (AMD EPYC), summing to 7.5 min.", "VASP, PBE single point, 4 runs (28 atoms, 32 k-points, spin-polarised): from 3.5 min to 4.2 min (both of those: light settings) on 32 vCPUs, summing to 16 min.", "The learned potential PET-OMat, finite-difference Hessian to precondition DFT's relaxation, 2 runs: 10 s (14 atoms) and 11 s (28 atoms) on 4 vCPUs.", "VASP, PBE relaxation (14 atoms, 4×4×4 k-mesh, spin-polarised, 3 steps): 2.1 min on 16 vCPUs (AMD EPYC).", "VASP, PBE relaxation (28 atoms, 16 k-points, spin-polarised, 3 steps): 6.4 min on 32 vCPUs (AMD EPYC).", "VASP, PBE single point with band energies (14 atoms, 4×4×4 k-mesh, bands at 43 k-points, spin-polarised): 4.8 min on 16 vCPUs (AMD EPYC).", "Together these used 16 vCPU-hours."]}}